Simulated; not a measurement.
{"formula": "C7H12O6", "space_group": "P2_1", "property": "relaxed structure and formation energy", "method": {"name": "r²SCAN+rVV10", "program": "dft", "known_error": "On molecular and organic crystals with hydrogen in our tests, none with a Hubbard U, it put 14 formation energies 0.1 eV per atom below their measured enthalpies, and made volumes 5% too small, on average. Its competing phases and elements may have used any of our builds. Put on one zero, their energies agreed within 0.13 meV per atom in nine of ten, but about one magnetic run in fifty ended in another state."}, "notes": ["The hull is built from a list of measured and predicted phases of these elements, in the same method. Most of those were relaxed by a learned potential and then loosely by DFT, which in a few left the potential's cell as it was.", "The formation energy leaves out zero-point energy, which matters with so much hydrogen.", "The cohesive energy is relative to free atoms, and not to free molecules.", "An organic compound can lie far above the hull and still keep, since its bonds change only over high barriers.", "The groups are judged by their atoms' distances, and leave out bonds to metals.", "A label such as C1 counts that element's sites, in the structure's order.", "The formation energy is relative to graphite, H₂ molecules and O₂ molecules.", "Our list of phases has no other structure of this formula, so none was compared.", "In a crystal of molecules, the gap in r²SCAN+rVV10 was typically 35 to 45% narrower than by G₀W₀ in our tests."], "values": {"formation_energy_eV_per_atom": -0.567, "energy_above_hull_meV_per_atom": 201, "cohesive_energy_eV_per_atom": 4.53, "band_gap_eV": 4.7, "gap_is_direct": false, "least_direct_gap_eV": 4.76, "density_g_per_cm3": 1.58, "volume_Å3_per_atom": 8.09, "magnetic_order": "none", "covalent_groups_of_non_metals_per_formula_unit": {"C7H12O6": 1}, "dimensions_of_bonding": 0, "is_polar": true, "nearest_neighbours_Å": {"H–O": 0.98, "C–H": 1.09, "C–O": 1.21}, "neighbours": {"C1, C4 and C5": "1 H at 1.09 to 1.10 Å, 1 O at 1.40 to 1.46 Å and 2 C at 1.51 to 1.53 Å", "C2": "1 O at 1.43 Å and 3 C (1 at 1.50, 1 at 1.52 and 1 at 1.53 Å)", "C3": "2 O at 1.21 and 1.35 Å (122° apart) and 1 C at 1.53 Å", "C6": "3 H at 1.09 Å and 1 C at 1.50 Å", "C7": "2 H at 1.09 Å (108° apart), 1 O at 1.42 Å and 1 C at 1.52 Å (O–C–C 112°)", "H1, H2, H8 and H10": "1 O at 0.98 to 0.99 Å, facing 1 O at 1.65 to 1.74 Å (O–H···O 173 to 177°)", "H3, H4, H5, H6, H7, H9, H11 and H12": "1 C at 1.09 to 1.10 Å", "O1, O2, O5 and O6": "1 H at 0.98 to 0.99 Å and 1 C at 1.40 to 1.43 Å", "O3": "1 C at 1.21 Å", "O4": "2 C at 1.35 and 1.46 Å (110° apart)"}, "lowest_mixture_of_other_formulas": [{"formula": "H2O", "space_group": "R-3", "share_of_atoms": 0.72, "formation_energy_eV_per_atom": -1.067, "structure_is_from": "the Materials Project"}, {"formula": "C", "share_of_atoms": 0.28}], "energy_above_that_mixture_meV_per_atom": 201}, "structure": {"cell": {"a": 6.039, "b": 7.452, "c": 9.087, "beta": 98.45}, "sites": [["C", "2a", 0.1002, 0, 0.2246], ["C", "2a", 0.0994, 0.2322, 0.749], ["C", "2a", 0.1141, 0.7423, 0.3648], ["C", "2a", 0.1319, 0.1979, 0.2594], ["C", "2a", 0.1401, 0.4305, 0.7831], ["C", "2a", 0.2908, 0.1321, 0.6985], ["C", "2a", 0.3731, 0.2585, 0.2685], ["H", "2a", 0.0077, 0.2468, 0.0496], ["H", "2a", 0.0128, 0.0209, 0.8624], ["H", "2a", 0.0734, 0.2267, 0.3653], ["H", "2a", 0.1677, 0.9675, 0.1224], ["H", "2a", 0.2136, 0.4905, 0.6913], ["H", "2a", 0.2435, -0.0064, 0.6706], ["H", "2a", 0.3448, 0.196, 0.6017], ["H", "2a", 0.3753, 0.5638, 0.9063], ["H", "2a", 0.3807, 0.4011, 0.2971], ["H", "2a", 0.3872, 0.3082, 0.055], ["H", "2a", 0.4317, 0.1319, 0.789], ["H", "2a", 0.4796, 0.1859, 0.3564], ["O", "2a", 0.0097, 0.7958, 0.8523], ["O", "2a", 0.0293, 0.1523, 0.8774], ["O", "2a", 0.1877, 0.6309, 0.4553], ["O", "2a", 0.2247, 0.8956, 0.345], ["O", "2a", 0.2772, 0.4603, 0.9196], ["O", "2a", 0.4589, 0.2275, 0.1332]], "relaxed_in": "r²SCAN+rVV10", "before_relaxation": {"source": "a measured one from the Crystallography Open Database", "space_group": "P2_1", "cell": {"a": 6.152, "b": 7.549, "c": 9.305, "beta": 98.5}, "sites": [["C", "2a", 0.0955, 0, 0.2218], ["C", "2a", 0.0984, 0.2358, 0.7469], ["C", "2a", 0.1124, 0.7488, 0.3624], ["C", "2a", 0.1288, 0.1959, 0.2541], ["C", "2a", 0.1385, 0.431, 0.7823], ["C", "2a", 0.2852, 0.1384, 0.6931], ["C", "2a", 0.3673, 0.2551, 0.2636], ["H", "2a", 0.0116, 0.2412, 0.0546], ["H", "2a", 0.0218, 0.0379, 0.8671], ["H", "2a", 0.076, 0.2217, 0.3461], ["H", "2a", 0.1497, 0.9742, 0.1295], ["H", "2a", 0.1993, 0.4875, 0.7043], ["H", "2a", 0.2364, 0.016, 0.6659], ["H", "2a", 0.318, 0.2052, 0.6041], ["H", "2a", 0.3733, 0.5537, 0.9051], ["H", "2a", 0.3799, 0.3818, 0.2861], ["H", "2a", 0.3924, 0.294, 0.0718], ["H", "2a", 0.4211, 0.1352, 0.7676], ["H", "2a", 0.4571, 0.1871, 0.3426], ["O", "2a", 0.0091, 0.7946, 0.8552], ["O", "2a", 0.0337, 0.1542, 0.873], ["O", "2a", 0.1853, 0.6427, 0.4543], ["O", "2a", 0.2203, 0.8996, 0.3401], ["O", "2a", 0.2766, 0.4572, 0.9162], ["O", "2a", 0.4517, 0.2212, 0.1317]]}}, "measured": ["Measured at 190 K: a = 6.152 Å, b = 7.549 Å, c = 9.305 Å and β = 98.50° (Acta Crystallographica E, 2005; COD 2205662). The relaxed volume is 5.4% smaller. In the measured cell, the relaxed fractional coordinates put every atom but H within 0.08 Å of its measured place, and every H within 0.21 Å. A measured place of H is often rough, above all where it was found with X-rays, which hardly see H and put it too near the atom that it is bonded to."], "notes_on_the_results": {"notes": ["DFT reaches this structure both by itself and after a learned potential has taken the relaxation's first steps. No distortion of lower symmetry was looked for, except any that an order of spins or orbitals brings, so the crystal may be unstable against one.", "Its volume ends 5% smaller than in the measured structure from which it began. The calculation leaves out thermal and zero-point expansion.", "The strongest bonds, judged by their lengths, form separate C₇H₁₂O₆ groups, and the shortest contact between those is H–O at 1.65 Å. Between atoms other than H it is O–O at 2.64 Å.", "No moments survive from a start with parallel spins.", "The band gap is indirect, from the zone-boundary point k = (0.5, 0.5, −0.5) to the zone-boundary point k = (0.5, 0, 0). The least direct gap lies at the zone-boundary point k = (0.5, 0.5, −0.5). Here k is in the reciprocal axes of the conventional cell."]}, "run_times": {"relaxation_and_ground_state": ["The learned potential PET-MAD, first guess at the structure, which DFT may not use (50 atoms): 47 s on 4 vCPUs (AMD EPYC).", "r²SCAN+rVV10 single point, 2 runs (50 atoms, 24 k-points, spin-polarised): 12 s each on 16 vCPUs (AMD EPYC).", "r²SCAN+rVV10 relaxation, 4 runs (50 atoms): from 14 s (16 k-points, 7 steps) to 31 s (24 k-points, 14 steps) on 16 vCPUs (AMD EPYC), summing to 80 s.", "r²SCAN+rVV10 single point with band energies, 3 runs (50 atoms, 24 k-points): from 12 s (bands at 19 k-points) to 24 s (bands at 82 k-points) on 16 vCPUs (AMD EPYC), summing to 52 s.", "Together these used 45 vCPU-minutes."]}}